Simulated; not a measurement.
{"formula": "Sr3Ti2O7", "space_group": "I4/mmm", "property": "a calculation that gave no result", "of": {"calculation": "a search for hops corrected by DFT", "settings": {"ion": "O", "by": "interstitial", "charge": 0, "directions": 1}}, "method": {"name": "a search for hops corrected by DFT, for the crystal as relaxed in r²SCAN", "program": "UPET 0.3.1, and the DFT code"}, "notes": ["The remaining notes are on the crystal's structure and ground state.", "The gap in r²SCAN is typically 20 to 30% too narrow, by our tests."], "structure": {"cell": {"a": 3.903, "c": 20.343}, "sites": [["Sr", "2a", 0, 0, 0], ["Sr", "4e", 0, 0, 0.1843], ["Ti", "4e", 0, 0, 0.4024], ["O", "2b", 0, 0, 0.5], ["O", "4e", 0, 0, 0.3065], ["O", "8g", 0, 0.5, 0.0961]], "relaxed_in": "r²SCAN", "starting_structure": "a measured one from the Crystallography Open Database"}, "ground_state": {"method": "r²SCAN", "program": "dft", "energy_above_hull_meV_per_atom": 0, "magnetic_order": "none"}, "notes_on_the_results": {"notes": ["No barrier is given for interstitial O in a neutral cell, since one candidate hop's saddle wasn't reached or wasn't sought, and the learned potential's rough energy halfway along it leaves open that this hop gives a lower path. The search ran in the learned potential PET-MAD, in a supercell of 108 atoms that repeats every 11.7 Å, with the crystal's lattice held. The supercell is neutral, but its interstitial may pass charge to the crystal's bands, and a real one may be charged. As the potential relaxes it in this supercell, without DFT, the interstitial can rest in several forms. Form A is at (0.00, 0.19, 0.30), with 1 Ti at 2.20 Å and 1 O at 1.45 Å. Form B, which is 0.68 eV higher, is at (0.00, 0.50, 0.25), with 4 Sr at 2.31 Å and 6 O at 2.65 to 3.03 Å. Form C, which is 0.77 eV higher, is at (0.32, 0.50, 0.01), with 1 Ti at 2.00 Å and 1 O at 1.45 Å. In r²SCAN, form A is the lowest, and form B is 1.37 eV higher. Energies are counted from the interstitial's lowest form, and the potential's values, in the same supercell, are in brackets. Those, and the lengths of the hops, come from structures that the potential relaxed and DFT didn't. The interstitial's hop calculated in r²SCAN is one from form A to form A, of 3.18 Å, with its saddle at 0.18 eV (0.20). For the lowest interstitial and the saddle at 0.18 eV, DFT's energy is that of a structure which the potential relaxed and DFT didn't. The potential's own energies, on structures that it relaxed and DFT didn't, give 0.20 eV in this supercell. Taken as they stand, DFT's give a path in the ab plane at 0.18 eV. That figure fails a check, so it may be far off, and doesn't count as a value. For such a defect a potential can be much farther from DFT than for a simple ion in a salt. In the supercell the potential has 0.20 eV for the saddle that limits its own easiest path, and on the same structures, with no atom moved, a second potential, PET-OMat, has 0.23 eV."]}, "run_times": {"this_calculation": ["The learned potential PET-MAD, relaxations and nudged elastic bands for an interstitial's hops (109 atoms, at least 6 paths, minima and saddles relaxed again with 217 atoms): 2.0 h on 16 vCPUs (AMD EPYC).", "The learned potential PET-MAD, finite-difference Hessian to precondition DFT's steps, 3 runs (109 atoms): 1.7 to 1.9 min each on 4 vCPUs (Intel Xeon), summing to 5.4 min.", "r²SCAN single point, 8 runs (109 atoms, 1 k-point, spin-polarised): 58 s to 3.1 min each on 16 vCPUs (AMD EPYC), summing to 11 min.", "Together these used 36 vCPU-hours."]}}